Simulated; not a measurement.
{"property": "hyperfine couplings of a paramagnetic defect, as ESR and ENDOR would see them", "host": "silicon", "formula": "Si", "defect": "S on a site of Si next to Se on a site of Si", "symbol": "S_Si–Se_Si", "charge": 1, "spin_S": "1/2", "method": "Every coupling is calculated by DFT, and not measured, in the plane-wave PAW program VASP 6.6.1 (a patched build), with the tensors as in Szász, Hornos, Marsman and Gali (Phys. Rev. B 88, 075202). Each is under its method's name: the screened hybrid HSE06; DD-PBE0, an unscreened hybrid with a share of 1/ε∞ = 0.089 of exact exchange (with ε∞ from HSE06 in our DFT code); the meta-GGA r²SCAN; or the GGA PBEsol. With less exact exchange a trapped carrier tends to spread further. The cell has 216 sites, on r²SCAN's lattice from our DFT code, with the Γ point alone, a cutoff of 280 eV and the PAW files S_GW, Se_GW and Si_GW. The starting structure and the spin came from an earlier search over sites, shapes and spins, in r²SCAN and HSE06 in our DFT code. HSE06 relaxed it at that spin, aiming at forces under 0.05 eV/Å. Each method was then made self-consistent at that one structure and spin, from HSE06's orbitals. To show the one k-point's error, which is probably smaller in the hybrids, PBEsol was also run on a 2×2×2 Monkhorst–Pack mesh. It leaves out the frozen core's polarisation at S, Se and Si. The calculation is scalar-relativistic, with no spin–orbit coupling, and so has no g shift and no orbital term. It has no vibrations either. Nuclear spins, moments and abundances are from EasySpin's table, after Stone (IAEA INDC(NDS)-0658 and 0650).", "lab_check": "For nuclei other than transition-metal guests' own, the method passed its check against 73 measured couplings of 45 centres: HSE06's median error in a coupling's size was 7%, with 65 within 30%. DD-PBE0's was 7%, r²SCAN's 10% and PBEsol's 19%. HSE06's median error in 16 measured quadrupole couplings' sizes was 8%, and 58 of 71 centres had the point group of their source's model. Signs weren't checked, and many of the measured values were read from abstracts or from others' tables. Another 8 measured centres have no finished calculation.", "known_error": "In tests in HSE06 on a few centres, the largest coupling of the atom with the most spin changed by up to 7% in a cell twice as large (5 centres, in SiC, AlN, Si₃N₄ and HfO₂), by up to 3% with a higher cutoff and finer grids (9 centres), and by under 1% when relaxed further (10). In the first two of those tests, weaker couplings changed by up to 11% and 6%. All of those were at the Γ point. For five more centres in smaller cells of InGaZnO₄, In₂O₃ and ZnO, three of them at a mean-value point, the higher cutoff and finer grids changed none by over 4%. In narrower gaps the spin reaches further, and the errors are larger: for Se⁺ in Si, in PBEsol, 512 sites on a mesh changed the nearest Si's coupling by about 20%, and a weaker one by over a factor of two. Each PAW file was tested on a few small radicals or free ions, against all-electron X2C in PySCF in the same functional, with the coupling's operator by our own code. Each isotope below has VASP's error in a for the worst test with s-like spin, and for the worst with pure p or d spin, whose a comes from polarisation alone, where there was such a test. Those errors are percentages of the all-electron HSE06 value, and a positive one lies on the side away from zero. With p or d spin, much of r²SCAN's and PBEsol's difference from HSE06 in a is this error in the core's treatment, so b and the atoms' spins compare the functionals more fairly. The field gradients weren't tested in that way. Quadrupole couplings of B, Zn, Ga, Ge and In may be somewhat off. Searching 61 defects again, with three times the random moves, found a lower state at 7 of their 183 stable charges (4%).", "definitions": "Couplings are for H = S·A·I, with the state's whole spin S, and include the sign of the isotope's magnetic moment. The isotropic part a is the contact term. The axial part b is half of the dipolar principal value of largest size, so an axial tensor has a + 2b along its axis and a − b across it. At g = 2, 28.0 MHz splits a line by 1 mT. Vzz is the electric field gradient's principal value of largest size, and η is |Vxx − Vyy|/|Vzz|. In the methods other than HSE06, b and Vzz are from the principal values whose axes lie nearest to HSE06's. An atom's spin is the net spin, in electrons, of all the space that is nearer to it than to any other atom, so a vacancy's is shared among its neighbours. The parts by angular momentum are those within its PAW sphere, which misses much of a diffuse orbital and can take in some of a neighbour's. Places are in Å from the defect's middle. They and the axes are in the Cartesian frame of the primitive cell below. A small v is a vacancy.", "notes": ["In HSE06 23% of the net spin lies on the half of the cell's atoms that are furthest from the defect and from its main spins, so its couplings probably depend on the cell's size.", "In PBEsol on the mesh a level is partly filled, or a filled one lies above an empty one, so there the state isn't a gapped ground state at this spin.", "In PBEsol the largest coupling of the atom with the most spin differs between the one k-point and the mesh by 29% of the larger, so the other methods' values may be rough too."], "structure_in_HSE06": {"in_words": "One S lies 0.54 Å from a 4-fold site of Si, with 3 Si at 2.29 Å. One Se lies on a 4-fold site of Si, with 3 Si at 2.41 Å. Those two atoms are 3.16 Å apart.", "atoms_as_element_x_y_z_spin": ["S -0.91 -0.91 0.91 0.02", "Se 0.91 0.91 -0.91 0.02", "Si -2.05 -2.05 -0.72 0.06", "Si -2.05 0.72 2.05 0.06", "Si 0.72 -2.05 2.05 0.06", "Si 2.23 2.23 0.61 0.05", "Si -0.61 2.23 -2.23 0.05", "Si 2.23 -0.61 -2.23 0.05"]}, "spin_on_all_atoms_by_element": {"HSE06": {"S": 0.02, "Se": 0.02, "Si": 0.96}, "DD-PBE0": {"S": 0.02, "Se": 0.02, "Si": 0.96}, "r²SCAN": {"S": 0.02, "Se": 0.02, "Si": 0.96}, "PBEsol": {"S": 0.02, "Se": 0.02, "Si": 0.96}, "PBEsol on the mesh": {"S": 0.03, "Se": 0.02, "Si": 0.95}}, "isotopes": {"⁷⁷Se": {"I": "1/2", "γ/2π_MHz/T": 8.157, "natural_abundance_percent": 7.63, "tests_on_radicals": {"with s-like spin": {"all_electron_a_in_HSE06_MHz": 1098, "VASP's_error_percent": {"HSE06": 2, "r²SCAN": -3, "PBEsol": 5}}, "with pure p spin": {"all_electron_a_in_HSE06_MHz": -26.3, "VASP's_error_percent": {"HSE06": 36, "r²SCAN": 220, "PBEsol": -86}}, "VASP's_error_in_b_in_HSE06_percent": 2}}, "³³S": {"I": "3/2", "γ/2π_MHz/T": 3.272, "Q_barn": -0.0678, "natural_abundance_percent": 0.76, "tests_on_radicals": {"with s-like spin": {"all_electron_a_in_HSE06_MHz": 230, "VASP's_error_percent": {"HSE06": 1, "r²SCAN": -3, "PBEsol": 3}}, "with pure p spin": {"all_electron_a_in_HSE06_MHz": 34.3, "VASP's_error_percent": {"HSE06": -1, "r²SCAN": -18, "PBEsol": 18}}, "VASP's_error_in_b_in_HSE06_percent": 0}}, "²⁹Si": {"I": "1/2", "γ/2π_MHz/T": -8.465, "natural_abundance_percent": 4.6832, "tests_on_radicals": {"with s-like spin": {"all_electron_a_in_HSE06_MHz": -416, "VASP's_error_percent": {"HSE06": 1, "r²SCAN": -5, "PBEsol": 2}}, "with pure p spin": {"all_electron_a_in_HSE06_MHz": -145, "VASP's_error_percent": {"HSE06": 3, "r²SCAN": -15, "PBEsol": 8}}, "VASP's_error_in_b_in_HSE06_percent": -1}}}, "about_the_shells": "No symmetry was imposed on the runs. The approximate point group has those of the crystal's operations that keep the nearby atoms within 0.07 Å (0.2 Å in a flexible network, if its bonds match), and the main spins and their couplings within 15%, in HSE06 or on a mesh if one was run. Spins and tensors are averaged over it, since the supercell and its k-point often have less symmetry than the defect. Where they split like nuclei by more than that, the group found is too low. A shell is the nuclei of one element that lie about as far from the defect's middle and whose principal values match within about 5% of the largest, by symmetry or by chance. Its values are their mean, and its place, neighbours and axis are those of one of them. Only the defect's own atoms, those with the most spin and the most strongly coupled are given, and none that lies nearly as close to the defect's image in the next cell. The values are for one frozen structure, whose spin can be gathered on fewer atoms than ESR finds. A real centre that hops or tunnels between like distortions shows their average, and one on another of the host's sites may differ.", "approximate_point_group": "C3v", "shells": [{"nucleus": "⁷⁷Se", "count": 1, "role": "the defect's own", "place_Å": "0.91 0.91 -0.91", "from_the_nearest_atom_with_the_most_spin_Å": 4.19, "neighbours": "3 Si at 2.41 Å", "spin_on_each_atom": {"HSE06": 0.019, "DD-PBE0": 0.02, "r²SCAN": 0.016, "PBEsol": 0.02, "PBEsol on the mesh": 0.023}, "spin_in_its_sphere_in_HSE06": {"s": 0.016, "p": -0.006, "d": 0.002}, "isotropic_a_MHz": {"HSE06": 526, "DD-PBE0": 491, "r²SCAN": 498, "PBEsol": 422, "PBEsol on the mesh": 433}, "axial_b_MHz": {"HSE06": 6.04, "DD-PBE0": 4.73, "r²SCAN": 6.7, "PBEsol": 2.81, "PBEsol on the mesh": 4.15}, "principal_values_in_HSE06_MHz": [538, 520, 520], "axis_of_b_in_HSE06": "0.58 0.58 -0.58"}, {"nucleus": "³³S", "count": 1, "role": "the defect's own", "place_Å": "-0.91 -0.91 0.91", "from_the_nearest_atom_with_the_most_spin_Å": 2.29, "neighbours": "3 Si at 2.29 Å", "spin_on_each_atom": {"HSE06": 0.021, "DD-PBE0": 0.022, "r²SCAN": 0.019, "PBEsol": 0.022, "PBEsol on the mesh": 0.025}, "spin_in_its_sphere_in_HSE06": {"s": 0.021, "p": -0.007, "d": 0.002}, "isotropic_a_MHz": {"HSE06": 117, "DD-PBE0": 111, "r²SCAN": 113, "PBEsol": 94.8, "PBEsol on the mesh": 106}, "axial_b_MHz": {"HSE06": 0.98, "DD-PBE0": 0.75, "r²SCAN": 1.13, "PBEsol": 0.51, "PBEsol on the mesh": 0.48}, "principal_values_in_HSE06_MHz": [119, 116, 116], "axis_of_b_in_HSE06": "0.58 0.58 -0.58", "quadrupole_coupling_eQVzz/h_MHz": {"HSE06": 30.5, "DD-PBE0": 29.6, "r²SCAN": 29.7, "PBEsol": 27.8, "PBEsol on the mesh": 28.9}, "η_in_HSE06": 0.0}, {"nucleus": "²⁹Si", "count": 3, "role": "the one with the most spin in HSE06", "place_Å": "-2.05 -2.05 -0.72", "neighbours": "1 S at 2.29 Å and 3 Si at 2.33 to 2.36 Å", "spin_on_each_atom": {"HSE06": 0.056, "DD-PBE0": 0.055, "r²SCAN": 0.058, "PBEsol": 0.048, "PBEsol on the mesh": 0.051}, "spin_in_its_sphere_in_HSE06": {"s": 0.002, "p": 0.017, "d": 0.001}, "isotropic_a_MHz": {"HSE06": -16.9, "DD-PBE0": -15.4, "r²SCAN": -21.7, "PBEsol": -12.5, "PBEsol on the mesh": -21.7}, "axial_b_MHz": {"HSE06": -5.52, "DD-PBE0": -5.54, "r²SCAN": -5.87, "PBEsol": -4.93, "PBEsol on the mesh": -4.94}, "principal_values_in_HSE06_MHz": [-27.9, -11.5, -11.3], "axis_of_b_in_HSE06": "0.60 0.60 0.54"}, {"nucleus": "²⁹Si", "count": 3, "place_Å": "2.23 -0.61 -2.23", "from_the_nearest_atom_with_the_most_spin_Å": 4.77, "neighbours": "3 Si at 2.33 to 2.35 Å and 1 Se at 2.41 Å", "spin_on_each_atom": {"HSE06": 0.046, "DD-PBE0": 0.045, "r²SCAN": 0.048, "PBEsol": 0.04, "PBEsol on the mesh": 0.04}, "spin_in_its_sphere_in_HSE06": {"s": 0.002, "p": 0.014, "d": 0.001}, "isotropic_a_MHz": {"HSE06": -11.7, "DD-PBE0": -10.6, "r²SCAN": -15.2, "PBEsol": -9.12, "PBEsol on the mesh": -15.8}, "axial_b_MHz": {"HSE06": -4.5, "DD-PBE0": -4.49, "r²SCAN": -4.82, "PBEsol": -4.06, "PBEsol on the mesh": -3.77}, "principal_values_in_HSE06_MHz": [-20.7, -7.17, -7.16], "axis_of_b_in_HSE06": "0.60 -0.52 -0.60"}, {"nucleus": "²⁹Si", "count": 3, "place_Å": "-4.70 0.76 -0.76", "from_the_nearest_atom_with_the_most_spin_Å": 3.86, "neighbours": "4 Si at 2.35 to 2.36 Å", "spin_on_each_atom": {"HSE06": 0.006, "DD-PBE0": 0.006, "r²SCAN": 0.006, "PBEsol": 0.006, "PBEsol on the mesh": 0.007}, "spin_in_its_sphere_in_HSE06": {"s": 0.002}, "isotropic_a_MHz": {"HSE06": -14.8, "DD-PBE0": -13.8, "r²SCAN": -14.2, "PBEsol": -13.3, "PBEsol on the mesh": -12.4}, "axial_b_MHz": {"HSE06": -0.46, "DD-PBE0": -0.41, "r²SCAN": -0.52, "PBEsol": -0.32, "PBEsol on the mesh": -0.4}, "principal_values_in_HSE06_MHz": [-15.8, -14.4, -14.3], "axis_of_b_in_HSE06": "0.71 0.50 -0.50"}, {"nucleus": "²⁹Si", "count": 6, "place_Å": "-1.96 -4.67 -3.46", "from_the_nearest_atom_with_the_most_spin_Å": 3.79, "neighbours": "4 Si at 2.35 to 2.37 Å", "spin_on_each_atom": {"HSE06": 0.009, "DD-PBE0": 0.009, "r²SCAN": 0.009, "PBEsol": 0.009, "PBEsol on the mesh": 0.009}, "spin_in_its_sphere_in_HSE06": {"s": 0.001, "p": 0.001, "d": 0.001}, "isotropic_a_MHz": {"HSE06": -13.4, "DD-PBE0": -12.9, "r²SCAN": -13.3, "PBEsol": -11.9, "PBEsol on the mesh": -8.88}, "axial_b_MHz": {"HSE06": -0.56, "DD-PBE0": -0.55, "r²SCAN": -0.63, "PBEsol": -0.5, "PBEsol on the mesh": -0.42}, "principal_values_in_HSE06_MHz": [-14.5, -13.2, -12.5], "axis_of_b_in_HSE06": "0.92 0.03 0.39"}, {"nucleus": "²⁹Si", "count": 3, "place_Å": "4.85 -0.60 0.60", "from_the_nearest_atom_with_the_most_spin_Å": 4.62, "neighbours": "4 Si at 2.35 to 2.36 Å", "spin_on_each_atom": {"HSE06": 0.006, "DD-PBE0": 0.005, "r²SCAN": 0.006, "PBEsol": 0.006, "PBEsol on the mesh": 0.006}, "spin_in_its_sphere_in_HSE06": {"s": 0.001}, "isotropic_a_MHz": {"HSE06": -13.3, "DD-PBE0": -12.8, "r²SCAN": -12.9, "PBEsol": -13.1, "PBEsol on the mesh": -11.6}, "axial_b_MHz": {"HSE06": -0.41, "DD-PBE0": -0.36, "r²SCAN": -0.46, "PBEsol": -0.28, "PBEsol on the mesh": -0.34}, "principal_values_in_HSE06_MHz": [-14.1, -13.0, -12.8], "axis_of_b_in_HSE06": "0.70 0.50 -0.50"}, {"nucleus": "²⁹Si", "count": 6, "place_Å": "-0.60 4.83 6.03", "from_the_nearest_atom_with_the_most_spin_Å": 5.9, "neighbours": "4 Si at 2.35 to 2.37 Å", "spin_on_each_atom": {"HSE06": 0.007, "DD-PBE0": 0.007, "r²SCAN": 0.007, "PBEsol": 0.006, "PBEsol on the mesh": 0.007}, "spin_in_its_sphere_in_HSE06": {"s": 0.001, "p": 0.001}, "isotropic_a_MHz": {"HSE06": -11.4, "DD-PBE0": -11.0, "r²SCAN": -10.8, "PBEsol": -10.8, "PBEsol on the mesh": -9.86}, "axial_b_MHz": {"HSE06": -0.39, "DD-PBE0": -0.38, "r²SCAN": -0.41, "PBEsol": -0.3, "PBEsol on the mesh": -0.38}, "principal_values_in_HSE06_MHz": [-12.2, -11.1, -10.9], "axis_of_b_in_HSE06": "0.83 0.51 0.22"}], "agreement_between_methods": {"about": "Each is against HSE06. The overlap is 1 − Σ|s − s′|/Σ(|s| + |s′|) over all atoms, and is 1 where their spins are the same. The counts and the mean are over the shells above that have a principal value of 5 MHz or more in HSE06, and the mean is of the changes' sizes, in the principal value whose axis lies nearest to that of HSE06's largest.", "DD-PBE0": {"overlap_of_the_atoms'_spins": 0.99, "shells_with_the_same_sign_of_a": "8 of 8", "same_strongest_shell": true, "mean_change_in_the_largest_principal_value_percent": 5}, "r²SCAN": {"overlap_of_the_atoms'_spins": 0.98, "shells_with_the_same_sign_of_a": "8 of 8", "same_strongest_shell": true, "mean_change_in_the_largest_principal_value_percent": 7}, "PBEsol": {"overlap_of_the_atoms'_spins": 0.95, "shells_with_the_same_sign_of_a": "8 of 8", "same_strongest_shell": true, "mean_change_in_the_largest_principal_value_percent": 14}}, "host_crystal": {"space_group": "Fd-3m", "primitive_cell_Å": ["0.0000 2.7221 -2.7221", "-2.7221 -2.7221 0.0000", "0.0000 2.7221 2.7221"], "supercell_matrix": [[-3, -6, -3], [-3, 0, 3], [-3, 0, -3]], "nearest_image_Å": 16.3}, "run_times": ["a rough start in PBEsol or PBEsol+U, an HSE06 relaxation, and the couplings in HSE06 and then in the three other methods, and in PBEsol on a mesh, in VASP (216 atoms): 3,330 s on 32 vCPUs (AMD EPYC)."]}